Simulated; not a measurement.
{"formula": "LuGe2", "space_group": "Cmcm", "property": "optical response and colour of a metal", "method": {"name": "r²SCAN", "program": "dft", "known_error": "In our tests on 21 metals, its reflectance near 633 nm missed the measured one by 4 percentage points in the median, but by 19 to 28 in copper, TiN and AuAl₂, and in an earlier test by 38 in VN."}, "notes": ["The spectrum is that of independent particles, without local fields or spin–orbit coupling. The free electrons' damping isn't calculated, but taken as 0.1 eV. The transitions between bands are smeared by 0.1 eV, and their lifetimes, which would smooth peaks and dips, are left out.", "A reflectance is a flat surface's at normal incidence, and the colour is that of its mirror reflection in daylight. They and ε are means over polarisations. The film is free-standing and has that mean ε, and the sunlight is AM1.5G. The sphere is far smaller than the wavelength, and a value for a range is a mean over photon energy.", "The lowest plasmon is taken as the first energy at which ε₁ rises through zero with an ε₂ under 2, or under 5 if that zero is sharp. The strongest peak of energy loss can lie far higher. Over 8 eV ε₁ often grazes zero, so the plasmon can be many eV wide, and another zero could have counted. Its energy hasn't been tested against measurement."], "values": {"unscreened_plasma_energy_of_free_electrons_eV": 5.78, "least_unscreened_plasma_energy_over_polarisations_eV": 3.95, "polarisation_of_plasmon_and_onset": "along c", "lowest_plasmon_eV": 16.43, "interband_onset_eV": null, "reflectance_percent": {"450 nm": 49, "550 nm": 52, "633 nm": 59, "650 nm": 60}, "permittivity_at_633_nm": {"ε1": -6.2, "ε2": 15}, "interband_ε2": {"0.5 eV": 68, "0.75 eV": 42, "1 eV": 23, "1.25 eV": 23, "1.5 eV": 23, "2 eV": 14, "3 eV": 12, "5 eV": 11}, "plasmonic_quality_−ε1/ε2_at_633_nm": 0.41, "colour_CIELAB": {"L*": 78, "a*": 4, "b*": 4, "C*": 6}, "sunlight_absorbed_by_an_opaque_piece_percent": 37, "daylight_through_a_10_nm_film_percent": 31, "width_of_hyperbolic_range_eV": 0.0, "absorption_of_a_small_sphere_in_water_um2_per_um3": {"400 to 700 nm": 19, "700 to 1350 nm": 4.9}, "mean_interband_ε2_from_800_to_2500_nm": 33}, "structure": {"cell": {"a": 3.946, "b": 15.798, "c": 3.842}, "sites": [["Lu", "4c", 0, 0.1048, 0.25], ["Ge", "4c", 0, 0.4479, 0.25], ["Ge", "4c", 0, 0.7468, 0.25]], "relaxed_in": "r²SCAN", "starting_structure": "a calculated one from the Materials Project"}, "ground_state": {"method": "r²SCAN", "program": "dft", "energy_above_hull_meV_per_atom": 8, "magnetic_order": "none"}, "notes_on_the_results": {"notes": ["The free electrons' plasma energy is 5.78 eV (6.1 along a, 3.9 along b and 6.9 along c). The plasmon is given for light polarised along c, where the crystal conducts best. That polarisation's ε₁ first rises through zero at 2.96 eV, but with an ε₂ of 9.6 that is too damped to count as a plasmon. The lowest zero that is sharp, or has little loss, is the plasmon at 16.43 eV.", "Up to 8 eV, the mean ε₂ of the transitions between bands has a local peak of 14 at 3.7 eV. For light polarised along c, the ε₂ of the transitions between bands is already over 1 at 0.3 eV, the lowest energy that is looked at, so no onset is given. A clear window, in which it stays under 1 just above the plasmon, is looked for only where the plasmon lies under 5 eV.", "At 633 nm, by axis, ε is −9.4 + 14i along a, −0.40 + 15i along b and −8.9 + 16i along c. Depending on the polarisation, it reflects 64% along a, 50% along b and 63% along c, a contrast of 15 points by the unrounded values.", "The absorption of a small sphere of it in water has no strong, clear peak between 0.5 and 5 eV, but rises to 48 μm² per μm³ by 5 eV. The sphere's plasmon needs ε₁ near −3.5 and a small ε₂.", "From 2.00 eV to 3.27 eV, ε₁ is negative for one polarisation and positive for another, and that is the widest of several such stretches. But to count as hyperbolic it has to be larger in size than ε₂ in both, and no such range is 0.05 eV wide. Within that stretch it comes nearest at 2.66 eV, where ε is −3.4 + 12i along a, 4.5 + 14i along b and −4.0 + 13i along c."]}, "run_times": {"this_property": ["r²SCAN single point with independent-particle optics (6 atoms, 512 k-points, 45 empty bands): 30 min on 4 vCPUs (AMD EPYC)."]}}